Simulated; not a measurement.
{"title": "The resistivity that dilute Pb adds to Ru", "method": "Plane-wave PAW DFT in our DFT code, at 570 eV with a Fermi–Dirac smearing of 0.1 eV. In a small cell of 72 sites, r²SCAN relaxed each defect from one or more shaken starts with no symmetry, and the lowest end was searched for lower electronic and magnetic states in each functional but LAK, which is run without spin, and only where r²SCAN finds no moment. A moment that gains under 0.01 eV is dropped. That form, and up to two within 0.2 eV of it, were then relaxed with their symmetry held in a large cell of 216 sites at the crystal's own lattice, which chose between them. The resistivity is that of a lone defect in the infinite metal, to all orders in the large cell's self-consistent potential (on 4×4×4 k-points), and is averaged over its equivalent sites and orientations. One at.% is one defect for each 100 of the crystal's atoms. PBEsol, RPBE and LAK take the same structure, scaled to their own volume of the crystal. It's the cold, dilute limit, with no phonons, clusters or Kondo effect, and with no spin–orbit coupling unless that is named.", "our tests": "In our r²SCAN tests on about ten symmetric defects in six good metals, a denser mesh or a smearing of 0.04 eV changed the resistivity by at most 2%, and a cell of half the size by at most 4% (or 5% for one very weak scatterer). On 28 impurities' places, about twice as many fresh starts of the same kinds found nothing lower by more than about 0.01 eV, but other kinds of start often did. The functionals' spread is no bound on the error. Where H, B, C, N, O, F, P, S, Cl or Ar stands for a host atom, it was also searched from farther off that site. That found a lower form or pair at about one site in five, as their records say. Other guests had that search only in a few roomy hosts. About 600 of the searched sites also had a wider search in VASP, which led to a still lower form or pair at about 4% of them, so some of the rest probably have one too.", "lab check": "This method passed its lab check on elemental metals. The main method differed from the measured residual resistivities of 67 solutes and vacancies, in 12 elemental metals, by 30% on average, where our limit for passing is 35%. The 6 vacancies were off by a factor of 1.6 on average (5 too high), and the 12 solutes in cobalt by a factor of 1.6 on average (11 too low). The worst was a magnetic solute, too low by a factor of 4.9 in r²SCAN, but within a quarter in three other functionals. The main method differed from 6 less certain values, among them Ru's only two, by a factor of 2.3 on average. We found no measurement for Rh, Ir or a compound.", "host": {"formula": "Ru", "structure": "hcp", "space group": "P6_3/mmc (194)", "a, b and c in r²SCAN, Å": [2.705, 2.705, 4.264]}, "defects": [{"defect": "Pb on the Ru site", "the added resistivity in the dilute limit, in µΩ·cm per at.%, as a mean over directions": {"r²SCAN": 8.08, "PBEsol": 8.13, "RPBE": 8.19, "LAK": 8.19}, "the methods' range, as % of their mean": 1, "that resistivity along each axis, in r²SCAN": {"a": 8.75, "c": 6.73}, "that resistivity from the small cell, in r²SCAN": {"relaxed": 8.01, "with the host's atoms left on their sites": 7.27, "relaxed, with spin–orbit coupling": 8.22}, "the relaxed defect, in r²SCAN": {"nearest atoms' distances from it, Å (and those of their sites in the perfect crystal)": ["6 Ru at 2.74 (2.64)", "6 Ru at 2.79 (2.70)"], "largest move of a host atom, Å": 0.1, "swelling of the crystal at a fixed number of sites, Å³, from the stress": 8.8, "Bader charge, e": 0.33}, "search": {"starts": 1}}], "series": ["The resistivity of Pb in place of an atom in conductors for wiring", "The resistivity of foreign atoms on the Ru site of Ru"], "structures, in r²SCAN": {"crystal": {"primitive vectors, Å": [[2.7045, 0.0, 0.0], [-1.3523, 2.3422, 0.0], [0.0, 0.0, 4.2635]], "atoms, Å": ["Ru 0 1.5615 1.0659", "Ru 1.3523 0.7807 3.1976"], "supercell, in primitive vectors": [[3, -3, 0], [-3, -6, 0], [0, 0, -4]]}, "Pb on the Ru site": {"place in the crystal, Å": [0.0, 1.561, 1.066], "nearest atoms, from there": ["Pb 0 0 0", "Ru 0 1.61 -2.221", "Ru 0 1.61 2.221", "Ru 1.394 -0.805 -2.221", "Ru 1.394 -0.805 2.221", "Ru -1.394 -0.805 -2.221", "Ru -1.394 -0.805 2.221", "Ru 2.785 0.008 0", "Ru 1.399 2.408 0", "Ru -1.399 2.408 0", "Ru 1.386 -2.416 0", "Ru -1.386 -2.416 0", "Ru -2.785 0.008 0", "Ru 2.704 1.561 -2.141", "Ru 2.704 1.561 2.141", "Ru 0 -3.122 -2.141", "Ru 0 -3.122 2.141", "Ru -2.704 1.561 -2.141", "Ru -2.704 1.561 2.141", "Ru 0 0 4.271", "Ru 0 0 -4.271"]}}, "run_times": ["r²SCAN relaxation of the perfect crystal in our DFT code (2 atoms): 9 s on 8 vCPUs (AMD EPYC).", "r²SCAN relaxations from several starts, without symmetry, in our DFT code (72 atoms): 1,468 s on 16 vCPUs (Intel Xeon).", "r²SCAN search for lower electronic states in our DFT code (72 atoms): 1,998 s on 16 vCPUs (Intel Xeon Platinum 8488C).", "PBEsol stresses of the perfect crystal, for its volume, in our DFT code (2 atoms): 14 s on 8 vCPUs (AMD EPYC).", "PBEsol search for lower electronic states in our DFT code (72 atoms): 297 s on 16 vCPUs (Intel Xeon).", "RPBE stresses of the perfect crystal, for its volume, in our DFT code (2 atoms): 15 s on 8 vCPUs (AMD EPYC).", "RPBE search for lower electronic states in our DFT code (72 atoms): 257 s on 16 vCPUs (Intel Xeon 6975P-C).", "r²SCAN relaxation in our DFT code (216 atoms): 454 s on 16 vCPUs (Intel Xeon).", "r²SCAN residual resistivity in our DFT code, in which at least one calculation stopped for want of memory: 1,027 s on 16 vCPUs (Intel Xeon 6975P-C).", "r²SCAN residual resistivity in our DFT code (216 atoms): 44 s on one H100.", "PBEsol residual resistivity in our DFT code, in which at least one calculation stopped for want of memory: 509 s on 16 vCPUs (Intel Xeon).", "PBEsol residual resistivity in our DFT code (216 atoms): 32 s on one H100.", "RPBE residual resistivity in our DFT code (216 atoms): 1,801 s on 16 vCPUs (Intel Xeon).", "LAK stresses of the perfect crystal, for its volume, in our DFT code (2 atoms): 19 s on 8 vCPUs (AMD EPYC).", "LAK residual resistivity in our DFT code, in which at least one calculation stopped for want of memory: 456 s on 16 vCPUs (Intel Xeon 6975P-C).", "LAK residual resistivity in our DFT code (216 atoms): 38 s on one H100.", "r²SCAN residual resistivity in our DFT code, 2 runs (72 atoms): 154 to 169 s each on 16 vCPUs (Intel Xeon 6975P-C).", "r²SCAN+SOC residual resistivity in our DFT code (72 atoms): 1,057 s on 16 vCPUs (Intel Xeon 6975P-C).", "r²SCAN single point on the perfect supercell in our DFT code, 2 runs (72 to 216 atoms): 18 to 61 s each on 16 vCPUs (AMD EPYC).", "PBEsol single point on the perfect supercell in our DFT code (216 atoms): 57 s on 16 vCPUs (AMD EPYC).", "RPBE single point on the perfect supercell in our DFT code (216 atoms): 56 s on 16 vCPUs (AMD EPYC).", "r²SCAN stresses of the perfect crystal, for its volume, in our DFT code (2 atoms): 17 s on 8 vCPUs (AMD EPYC)."]}